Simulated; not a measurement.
{"formula": "Bi12TiO20", "space_group": "I23", "property": "vacancy", "of": {"defect": "Ti vacancy", "charge": 0}, "method": {"name": "r²SCAN supercell, relaxed in a fixed cell", "program": "dft", "known_error": "In 25 pure metals the vacancy's energy was 0.3 eV from the measured one on average and up to 1.1 eV off, and five vacancies other than O's in compounds with a gap were 0.2 to 1.1 eV too low; no alloy or metallic compound was checked, and of magnetic compounds only two oxides, whose O vacancies were 0.3 and 0.9 eV too high."}, "notes": ["Those differ slightly, which adds to the error of any difference between the runs, and can by itself fail a check.", "It is in a supercell of 66 atoms that repeats every 10.2 Å.", "In the compound the chemical potential of Ti is at most its element's, and wherever it is lower, the vacancy costs less by as much.", "Only the neutral defect was calculated, though in a crystal with a gap a charged one may cost less.", "The values leave out spin–orbit coupling.", "The remaining notes are on the crystal's structure and ground state.", "With spin–orbit coupling a gap in r²SCAN is usually too narrow, so it needn't be nearer the real one than the gap without."], "caution": "Some of these results are doubtful; see the notes after them.", "structure": {"cell": {"a": 10.216}, "sites": [["Bi", "24f", 0.0159, 0.1769, 0.3189], ["Ti", "2a", 0, 0, 0], ["O", "8c", 0.1932, 0.1932, 0.1932], ["O", "8c", 0.3967, 0.3967, 0.3967], ["O", "24f", 0.0125, 0.3667, 0.7479]], "relaxed_in": "r²SCAN", "starting_structure": "a calculated one from the Materials Project"}, "values": {"formation_energy_with_its_atom_put_in_its_element_eV": 11.68, "the_same_with_no_atom_moved_eV": 15.59, "element_as": "ω-Ti (space group P6/mmm, lower in r²SCAN than its usual form)", "change_of_net_moment_muB": 2.0}, "ground_state": {"method": "r²SCAN", "program": "dft", "energy_above_hull_meV_per_atom": 0, "magnetic_order": "none"}, "notes_on_the_results": {"notes": ["Relaxing moves the nearest atoms: 4 O by between 0.83 Å inwards and 0.50 Å outwards. The distances that shorten by 0.4 Å or more, to under 3.6 Å, are 1 O–O from 2.98 to 1.21 Å and 2 Bi–O from 2.63 to 2.22 Å.", "The crystal's gap in r²SCAN is 2.86 eV, and the vacancy leaves 2.0 empty states in it, about 0.8 eV above the valence band.", "Many real oxides, nitrides and halides trap a hole on one or two anions beside a cation's vacancy, and a functional without exact exchange tends to spread it. So such a vacancy's empty levels may lie much deeper in the gap, and nothing here shows that it is a shallow acceptor.", "A learned potential (PET-OMat) gave DFT its first guess. It also pushed the atoms around this vacancy to look for other minima, and the lowest that it reached in that way led DFT to the form that counts. Such a search can miss a still lower one. Two further starting structures for DFT had a new bond or two between the vacancy's anions. Those gave no clearly lower form. Also relaxed: the same site from a starting structure with bonded anions, 1.58 eV higher (its largest move is O's 0.87 Å, its shortest new contact is O–O at 1.48 Å and its highest filled level lies about 1.1 eV above the valence band); the same site from the undistorted crystal, 2.87 eV higher (its largest move is O's 0.70 Å).", "The remaining notes are on the crystal's structure and ground state.", "The ground state's band edges weren't searched for again with spin–orbit coupling, so its gap with that may be too wide.", "Without spin–orbit coupling, a wide gap in r²SCAN of an oxide of Bi is typically within about 10% of the measured edge of absorption."]}, "run_times": {"this_property": ["The learned potential PET-OMat, relaxations of a supercell with a vacancy (65 atoms, 1 defect position): 38 s on 16 vCPUs (Intel Xeon).", "r²SCAN relaxation in a fixed cell, 8 runs (2×2×2 k-mesh): from 38 s (65 atoms, spin-polarised, 5 steps) to 2.1 min (65 atoms, spin-polarised, 9 steps) on 16 vCPUs (AMD EPYC), summing to 9.7 min.", "r²SCAN single point, 14 runs (65 atoms, spin-polarised): from 23 s to 3.4 min (both of those: 2×2×2 k-mesh) on 16 vCPUs (AMD EPYC), summing to 19 min.", "r²SCAN single point, 2 runs (33 atoms): 16 s (16 k-points) and 26 s (54 k-points) on 4 vCPUs (AMD EPYC).", "r²SCAN single point, 2 runs (65 atoms, 2×2×2 k-mesh, spin-polarised): 6.4 to 7.2 min each on 16 vCPUs (AMD EPYC).", "Together these used 11 vCPU-hours.", "Its runs, timed or not, include those on the perfect crystal, but not any shared ones behind its element's energy."]}}